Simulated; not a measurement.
{"formula": "Sb4Se3S3", "space_group": "Pmc2_1", "property": "point defect", "of": {"defect": "interstitial Se"}, "method": {"name": "HSE06 supercell at one k-point, with the atoms held where r²SCAN+rVV10 left them after a search in PBEsol, and corrected for its size", "program": "VASP 6.6.1, with our DFT code for the band gap and the permittivities, and pydefect 0.10.1 for the correction", "known_error": "This sort of defect wasn't checked systematically, but donors' levels deeper than 0.1 eV were 0.3 eV from measured ones on average, and anion vacancies' 0.5 eV."}, "notes": ["Charges from +4 to −2 were calculated, in a supercell of 60 atoms whose images lie 11.4 Å apart. There, at one mean-value k-point, away from Γ, VASP relaxed 33 defect structures with PBEsol, and then, with r²SCAN+rVV10, the best at each charge that the defect held. A relaxation stops, often at its first step in the second functional, once it is predicted to gain under 4 meV more in the first or 8 meV in the second, and that gain is counted. One that runs out of steps may have up to 50 meV left. The size correction (after Kumagai and Oba) uses a static permittivity of 12 to 130 by axis.", "Each charge's spin was chosen at a k-point that splits degenerate levels, and in PBEsol unless another came close there, so a higher one may be the true one. Only its likeliest places were calculated, so a lower one may have been missed. Only the nearest neighbours are listed, so longer bonds may be left out.", "The remaining notes are on the crystal's structure and ground state.", "Without spin–orbit coupling, a narrow gap in r²SCAN+rVV10 of a compound of Sb, Te, Hg or Tl can be too wide as well as too narrow."], "values": {"host_band_gap_eV": 1.49, "stable_charges": [4, 3, 0, -2], "further_charges_may_be_stable": true, "transition_levels": [{"charges": "+4/+3", "above_valence_band_eV": 0.16, "below_conduction_band_eV": 1.33}, {"charges": "+3/0", "above_valence_band_eV": 0.53, "below_conduction_band_eV": 0.96}, {"charges": "0/-2", "above_valence_band_eV": 1.29, "below_conduction_band_eV": 0.2}]}, "structure": {"cell": {"a": 3.913, "b": 11.407, "c": 11.611}, "sites": [["Sb", "2a", 0, 0.0885, 0], ["Sb", "2a", 0, 0.2937, 0.3222], ["Sb", "2b", 0.5, 0.2098, 0.6225], ["Sb", "2b", 0.5, 0.4212, 0.9395], ["Se", "2a", 0, 0.049, 0.6869], ["Se", "2a", 0, 0.3815, 0.5285], ["Se", "2b", 0.5, 0.1233, 0.4152], ["S", "2a", 0, 0.3099, 0.8472], ["S", "2b", 0.5, 0.1968, 0.0932], ["S", "2b", 0.5, 0.4454, 0.2651]], "relaxed_in": "r²SCAN+rVV10", "starting_structure": "a calculated one from the Materials Project"}, "ground_state": {"method": "r²SCAN+rVV10", "program": "our DFT code", "energy_above_hull_meV_per_atom": 7, "magnetic_order": "none"}, "notes_on_the_results": {"notes": ["VASP then ran HSE06 on seven of the defect's structures and on the perfect cell, with the atoms held. Those are the states that were stable in r²SCAN or might become so, and the hybrid hasn't tested any other charge. The valence-band top is the perfect cell's highest level, moved by r²SCAN's step from its k-point to the true top, and the gap of 1.5 eV is HSE06's by our DFT code. These values leave out spin–orbit coupling, which narrows the ground state's gap by 0.05 eV.", "As the Fermi level rises through the gap, the defect's charge goes from +4 to +3, then 0, then −2. (+4/+3) lies 0.16 eV above the valence-band top and 1.33 eV below the conduction-band bottom. (+3/0) lies 0.53 eV above the valence-band top and 0.96 eV below the conduction-band bottom. It takes more than one electron at once (negative U), and there the charge +2 lies 0.08 eV higher and +1 lies 0.32 eV higher. (0/−2) lies 1.29 eV above the valence-band top and 0.20 eV below the conduction-band bottom. It takes more than one electron at once (negative U), and there the charge −1 lies 0.54 eV higher.", "Counting from the valence-band top, the study from r²SCAN+rVV10's energies, in the same gap, has (+4/+3) at 0.08 eV; (+3/0) at 0.54 eV; (0/−2) at 1.14 eV.", "At a charge of −2, it has 3 Sb at 2.66 to 2.80 Å, 1 Se at 2.92 Å and 2 S at 2.95 Å. At a charge of 0, it has 1 S at 2.23 Å, 1 Sb at 2.59 Å and 1 Se at 2.86 Å, and one S atom has moved 1.3 Å away from it. At a charge of +3, with one unpaired electron and 36% of the atoms' spin on two Se, it has 1 S at 2.20 Å and 1 Se at 2.44 Å, and one Se atom has moved 0.7 Å away from it. At a charge of +4, it has 1 S at 2.25 Å, 2 Se at 2.45 to 2.75 Å and 1 Sb at 2.71 Å, and one Sb atom has moved 0.9 Å away from it.", "That near the valence-band top, and at so high a charge, (+4/+3) may not lie in the gap at all, given the error of the correction for the cell's size. That near the conduction-band bottom, and at so high a charge, (0/−2) may not lie in the gap at all, given the error of the correction for the cell's size. The search stops at a charge of +4, though the defect has more electrons to lose. So a level may be missing where the Fermi level is low."]}, "run_times": {"this_property": ["Our DFT code, r²SCAN single point, 2 runs (20 atoms): 11 s (20 k-points) and 1.7 min (90 k-points) on 4 vCPUs.", "Our DFT code, r²SCAN single point with band energies, 3 runs (20 atoms): from 8 s (48 k-points, bands at 4 k-points) to 37 s (20 k-points, bands at 60 k-points) on 16 vCPUs, summing to 73 s.", "Our DFT code, r²SCAN single point with band energies (20 atoms, 20 k-points, bands at 13 k-points): 23 s on 4 vCPUs (AMD EPYC 9R45).", "Our DFT code, HSE06 single point with band energies (20 atoms, 32 k-points, bands at 2 k-points): 2.9 min on 32 vCPUs (AMD EPYC).", "Our DFT code, r²SCAN DFPT Γ-point phonons, permittivity and Born charges with their ground state (20 atoms, 40 k-points, 160-point k-mesh for the density and further k-points of its own for the field's response): 13 s on one H100 GPU.", "Our DFT code, r²SCAN DFPT Γ-point phonons with their ground state (20 atoms, 162 k-points): 4.8 min on 16 vCPUs (AMD EPYC).", "pydefect, finite-size charge corrections, 37 runs: 2 to 3 s each on 4 vCPUs, summing to 91 s.", "Its runs, timed or not, include those on the perfect crystal, and the semilocal search for the defect's structures."]}}